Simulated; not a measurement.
{"series": "Pt(CH3C(O)CHC(CH2)O)* → Pt* + CH3C(O)CHC(CH2)O*, on the clean faces of conductors", "what_changes": "the face", "about": "These values are gathered from the members' own records, and the series may have further members that aren't given here. A pair of members is compared in the methods that have both. The methods disagree on it if two put it in opposite orders, each by more than any stated margin, and it's otherwise too close to tell if one is within that margin. Signs are counted likewise. A percentage is null where the mean size is within the margin. Agreement between methods doesn't show that they're right.", "quantities": [{"quantity": "the reaction's energy, in eV", "methods_and_checks": ["Plane-wave PAW DFT. rev-vdW-DF2 made the structures and vibrations, from starts that learned potentials proposed, and r²SCAN+rVV10, optB88-vdW and RPBE are single points on those structures. optB88-vdW is close kin to rev-vdW-DF2, so their agreement shows little, and RPBE has no dispersion, so it binds large fragments too weakly. A star marks what is adsorbed. Each fragment is alone in its cell on a clean face, where a film that grows is crowded and rough. Energies are electronic, with no zero-point energy unless they say so. Against 9 binding energies of H, O and small molecules on Ru, Rh and Ir, derived from measurements, the mean absolute error was 0.33 eV (29% of the mean size) in rev-vdW-DF2, 0.49 (43%) in r²SCAN+rVV10, 0.33 (29%) in optB88-vdW and 0.29 (25%) in RPBE. In rev-vdW-DF2, all of them were too strong. RPBE's error is mostly that of NH₃ and two alkanes, which it binds too weakly or not at all. In rev-vdW-DF2, 7 differences between them of over 0.2 eV (0.61 on average) were 25% off, and 100% had the right sign. So rev-vdW-DF2 missed our pass mark (0.2 eV and 25%, with differences under 50% off and 85% right in sign). Trends between faces are barely tested. No measured case had a halogen, a precursor or a large ligand, or was on Mo or a compound. In all 26 whole reactions that were checked against tabulated enthalpies (of metal halides, carbonyls and RuO₄), all four methods put the way from the gaseous precursor to the film too far uphill, by a mean 1.6 to 1.9 eV a molecule (47% to 57% of the mean size). Their spread doesn't show this error, and how it's shared among the steps is unknown."], "members": [{"member": "Pt(111)", "rev-vdW-DF2": 0.56, "r²SCAN+rVV10": 0.46, "optB88-vdW": 0.63, "RPBE": 0.55}, {"member": "PtSi(011)", "rev-vdW-DF2": -0.19, "r²SCAN+rVV10": -0.14, "optB88-vdW": -0.16, "RPBE": 0.06}], "agreement": {"margin": 0.05, "all methods but RPBE": {"on_each_member's_sign": {"agree": 2, "disagree": 0}, "on_each_pair's_order": {"agree": 1, "disagree": 0}}, "all methods": {"on_each_member's_sign": {"agree": 1, "disagree": 1}, "on_each_pair's_order": {"agree": 1, "disagree": 0}}, "r²SCAN+rVV10 against rev-vdW-DF2": {"on_each_member's_sign": {"agree": 2, "disagree": 0}, "on_each_pair's_order": {"agree": 1, "disagree": 0}, "mean_difference": -0.025, "mean_absolute_difference_as_percent_of_the_mean_size": 20.0, "mean_absolute_difference_in_changes_between_members_as_percent_of_their_mean_size": 20.0}, "optB88-vdW against rev-vdW-DF2": {"on_each_member's_sign": {"agree": 2, "disagree": 0}, "on_each_pair's_order": {"agree": 1, "disagree": 0}, "mean_difference": 0.05, "mean_absolute_difference_as_percent_of_the_mean_size": 13.3, "mean_absolute_difference_in_changes_between_members_as_percent_of_their_mean_size": 5.3}, "RPBE against rev-vdW-DF2": {"on_each_member's_sign": {"agree": 1, "disagree": 1}, "on_each_pair's_order": {"agree": 1, "disagree": 0}, "mean_difference": 0.12, "mean_absolute_difference_as_percent_of_the_mean_size": 34.7, "mean_absolute_difference_in_changes_between_members_as_percent_of_their_mean_size": 34.7}}}, {"quantity": "the barrier, as the rise from the reactants to the highest of them, the top and the products, in eV", "methods_and_checks": ["Plane-wave PAW DFT. rev-vdW-DF2 made the structures and vibrations, from starts that learned potentials proposed, and r²SCAN+rVV10, optB88-vdW and RPBE are single points on those structures. optB88-vdW is close kin to rev-vdW-DF2, so their agreement shows little, and RPBE has no dispersion, so it binds large fragments too weakly. A star marks what is adsorbed. Each fragment is alone in its cell on a clean face, where a film that grows is crowded and rough. Energies are electronic, with no zero-point energy unless they say so. Against 15 barriers of small molecules on Ru, Rh, Ir and NiAl, derived from measurements (three are those of functionals that match molecular beams, one of them RPBE), the mean absolute error was 0.41 eV (46% of the mean size) in rev-vdW-DF2, 0.50 (55%) in r²SCAN+rVV10, 0.35 (39%) in optB88-vdW and 0.16 (18%) in RPBE. On average rev-vdW-DF2 put the 7 from the gas 0.56 eV (77%) too low, the 5 splittings on the surface 0.29 eV (31%) too low and the 3 recombinations 0.28 eV (22%) too high. In rev-vdW-DF2, 29 differences between them of over 0.2 eV (0.87 on average) were 58% off, and 86% had the right sign. So rev-vdW-DF2 missed our pass mark (0.2 eV and 25%, with differences under 50% off and 85% right in sign). RPBE met it. Trends between faces are barely tested. No measured case had a halogen, a precursor or a large ligand, or was on Mo or a silicide. In all 26 whole reactions that were checked against tabulated enthalpies (of metal halides, carbonyls and RuO₄), all four methods put the way from the gaseous precursor to the film too far uphill, by a mean 1.6 to 1.9 eV a molecule (47% to 57% of the mean size). Their spread doesn't show this error, and how it's shared among the steps is unknown."], "members": [{"member": "Pt(111)", "rev-vdW-DF2": 0.97, "r²SCAN+rVV10": 1.0, "optB88-vdW": 1.0, "RPBE": 0.95}, {"member": "PtSi(011)", "rev-vdW-DF2": 0.24, "r²SCAN+rVV10": 0.32, "optB88-vdW": 0.25, "RPBE": 0.32}], "agreement": {"margin": 0.05, "all methods but RPBE": {"on_each_member's_sign": {"agree": 2, "disagree": 0}, "on_each_pair's_order": {"agree": 1, "disagree": 0}}, "all methods": {"on_each_member's_sign": {"agree": 2, "disagree": 0}, "on_each_pair's_order": {"agree": 1, "disagree": 0}}, "r²SCAN+rVV10 against rev-vdW-DF2": {"on_each_member's_sign": {"agree": 2, "disagree": 0}, "on_each_pair's_order": {"agree": 1, "disagree": 0}, "mean_difference": 0.055, "mean_absolute_difference_as_percent_of_the_mean_size": 9.1, "mean_absolute_difference_in_changes_between_members_as_percent_of_their_mean_size": 6.8}, "optB88-vdW against rev-vdW-DF2": {"on_each_member's_sign": {"agree": 2, "disagree": 0}, "on_each_pair's_order": {"agree": 1, "disagree": 0}, "mean_difference": 0.02, "mean_absolute_difference_as_percent_of_the_mean_size": 3.3, "mean_absolute_difference_in_changes_between_members_as_percent_of_their_mean_size": 2.7}, "RPBE against rev-vdW-DF2": {"on_each_member's_sign": {"agree": 2, "disagree": 0}, "on_each_pair's_order": {"agree": 1, "disagree": 0}, "mean_difference": 0.03, "mean_absolute_difference_as_percent_of_the_mean_size": 8.3, "mean_absolute_difference_in_changes_between_members_as_percent_of_their_mean_size": 13.7}}}]}